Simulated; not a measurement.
{"formula": "Zn2Sn2AsP3", "space_group": "C2", "property": "point defect", "of": {"defect": "As on P's site", "site": ["P", "4c", 0.2501, 0.2582, 0.7693]}, "method": {"name": "r²SCAN supercell at one k-point, searched from several starting structures in PBEsol, corrected for its size, and set against HSE06's band edges", "program": "VASP 6.6.1, with our DFT code for the band edges and the permittivity, and pydefect 0.10.1 for the correction"}, "notes": ["An electron that might trap itself beside it wasn't sought. Only the nearest neighbours are listed, so longer bonds may be left out."], "caution": "Some of these results are doubtful; see the notes after them.", "values": {"host_band_gap_eV": 1.39, "stable_charges": [0], "transition_levels": [], "formation_energy_with_fermi_level_at_valence_band_top_eV": {"0": 0.03}, "formation_energy_with_fermi_level_in_mid_gap_eV": 0.03, "growth_for_these_energies": {"favours_the_defect": "most", "chemical_potentials_from_elements_at_0_K_eV": {"As": -0.05, "P": -0.08}, "in_equilibrium_with": ["solid ZnSnAs₂ from the Materials Project", "solid ZnSnP₂ from the Materials Project"]}}, "structure": {"cell": {"a": 12.781, "b": 5.695, "c": 5.71, "beta": 116.55}, "sites": [["Zn", "4c", 0.1293, 0, 0.8695], ["Sn", "4c", 0.1256, 0.512, 0.379], ["As", "2a", 0, 0.229, 0], ["P", "2b", 0, 0.7797, 0.5], ["P", "4c", 0.2501, 0.2582, 0.7693]], "relaxed_in": "r²SCAN", "starting_structure": "a calculated one from the Open Quantum Materials Database"}, "ground_state": {"method": "r²SCAN", "program": "our DFT code", "energy_above_hull_meV_per_atom": 3, "magnetic_order": "none"}, "notes_on_the_results": {"notes": ["Charges from +2 to −2 were calculated, in a supercell of 48 atoms whose images lie 10.7 Å apart. There, at one mean-value k-point, away from Γ, VASP relaxed 17 defect structures with PBEsol, and then, with r²SCAN, the best at each charge that the defect held. A relaxation stops, often at its first step in the second functional, once it is predicted to gain under 4 meV more in the first or 8 meV in the second, and that gain is counted. One that runs out of steps may have up to 50 meV left. The size correction (after Kumagai and Oba) uses a static permittivity of 13.2 to 13.7 by axis. Of two sites it is on the one that is lowest at a charge of 0, by 0.02 eV in PBEsol. Its other charges were started only there, and on another site its levels may differ.", "Aligned by the mean electrostatic potential, HSE06's valence-band top lies 0.24 eV below r²SCAN's, and its conduction-band bottom 0.16 eV above r²SCAN's, whose gap is 0.99 eV with the supercell's settings. These values leave out spin–orbit coupling, which narrows the ground state's gap by 0.04 eV. Unless it is said below, a deep level stays put while those edges move, so its depth changes by that edge's shift.", "The defect is neutral at every Fermi level, with no level in the gap.", "At a charge of 0, it has 2 Zn at 2.46 Å and 2 Sn at 2.60 Å, where P had 2 Zn at 2.38 Å and 2 Sn at 2.53 Å.", "These energies put the crystal 3 meV per atom above its competing phases of other formulas, which is within the functional's error, so it is taken as level with them, which narrows the chemical potentials' range or fixes them.", "With the Fermi level at the valence-band top, the formation energy is 4.23 eV at a charge of −2. By these runs that charge is never stable, and in a larger cell the defect may not keep it.", "The remaining notes are on the crystal's structure and ground state.", "At its size, the gap in r²SCAN is typically 20 to 40% too narrow, by our tests, and can be under half the real one."], "on_the_method": {"known_error": "This sort of defect wasn't checked systematically, but donors' levels deeper than 0.1 eV were 0.4 eV from measured ones on average, and anion vacancies' 0.6 eV; formation energies were 0.5 eV off for Schottky and Frenkel pairs, nearly all in halides, and a like calculation of neutral oxygen vacancies was 0.8 eV off."}}, "run_times": {"this_property": ["Our DFT code, r²SCAN single point (8 atoms, 48 k-points): 13 s on 4 vCPUs (Intel Xeon Platinum 8488C).", "Our DFT code, HSE06 single point with band energies (8 atoms, 75 k-points, bands at 3 k-points): 86 s on 16 vCPUs (Intel Xeon).", "Our DFT code, r²SCAN single point with band energies (8 atoms, 5×5×5 k-mesh, bands at 4 k-points): 14 s on 4 vCPUs (Intel Xeon).", "Our DFT code, r²SCAN DFPT Γ-point phonons, permittivity and Born charges with their ground state (8 atoms, 128 k-points, 9×9×9 k-mesh for the density and further k-points of its own for the field's response): 2.2 min on 16 vCPUs (AMD EPYC).", "pydefect, finite-size charge corrections, 14 runs: 2 s each on 4 vCPUs (AMD EPYC), summing to 28 s.", "Its runs, timed or not, include those on the perfect crystal, and any on an element, but not those behind its hull of competing phases."]}}